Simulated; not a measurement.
{"formula": "Bi3AsS6", "space_group": "P2_1/m", "property": "large polarons", "method": {"name": "r²SCAN+rVV10, by Fröhlich's model and Feynman's solution of it, from the band masses, the Born charges and the vibrations at Γ, with the response to a field in r²SCAN", "program": "dft", "known_error": "In our tests on six simple semiconductors and halides, the electrons' coupling lay within 20% of the value that follows from measurements in five (listed by Devreese, arXiv:cond-mat/0004497) and was half of it in CuCl (whose measured phonon we took from memory), and holes, edges of d or f bands and compounds of Pb, Bi or Po weren't tested."}, "notes": ["The values leave out spin–orbit coupling.", "The remaining notes are on the crystal's structure and ground state.", "The ground state's two gaps alone don't show whether spin–orbit coupling has inverted the bands.", "Without spin–orbit coupling, the gap in r²SCAN+rVV10 of a compound of Pb, Bi or Po can be far wider than the real one, as it is in PbTe and Bi₂Te₃."], "caution": "Some of these results are doubtful; see the notes after them.", "values": {"electron_frohlich_coupling": null, "electron_polaron_binding_meV": null, "electron_polaron_mass_m_e": null, "hole_frohlich_coupling": null, "hole_polaron_binding_meV": null, "hole_polaron_mass_m_e": null, "mean_longitudinal_polar_phonon_meV": null}, "structure": {"cell": {"a": 11.838, "b": 3.875, "c": 11.789, "beta": 108.04}, "sites": [["Bi", "2e", 0.0411, 0.25, 0.3344], ["Bi", "2e", 0.4315, 0.25, 0.8499], ["Bi", "2e", 0.6553, 0.25, 0.5718], ["As", "2e", 0.8092, 0.25, 0.0406], ["S", "2e", 0.0577, 0.25, 0.8986], ["S", "2e", 0.2282, 0.25, 0.2622], ["S", "2e", 0.3945, 0.25, 0.0667], ["S", "2e", 0.4352, 0.25, 0.6079], ["S", "2e", 0.7528, 0.25, 0.2061], ["S", "2e", 0.8723, 0.25, 0.5096]], "relaxed_in": "r²SCAN+rVV10", "starting_structure": "a calculated one from the Alexandria database"}, "ground_state": {"method": "r²SCAN+rVV10", "program": "dft", "energy_above_hull_meV_per_atom": 71, "magnetic_order": "none"}, "notes_on_the_results": {"notes": ["A vibration at Γ is imaginary, at 66i cm⁻¹, so the crystal would distort. That vibration's kinetic energy is 60% As and 39% S. The model can't be solved with that vibration. ε∞, which doesn't depend on the vibrations, is 11.24."]}, "run_times": {"this_property": ["r²SCAN+rVV10 finite-difference Γ-point phonons with their ground state (20 atoms, 48 k-points): 4.5 min on 16 vCPUs (AMD EPYC).", "r²SCAN DFPT permittivity and Born charges with their ground state (20 atoms, 48 k-points, 144-point k-mesh for the density and further k-points of its own for the field's response): 2.7 min on 16 vCPUs (AMD EPYC).", "r²SCAN+rVV10 single point with band energies, 5 runs (20 atoms, 48 k-points): from 8 s (bands at 1 k-point) to 46 s (bands at 393 k-points) on 16 vCPUs (AMD EPYC), summing to 1.8 min.", "Together these used 2.4 vCPU-hours."]}}